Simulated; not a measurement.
{"formula": "Dy4GaSbS9", "space_group": "Aea2", "property": "formation and cohesive energy", "units": {"formation energy": "eV per atom"}, "notes": ["The measured volume is a single paper's, mostly at room temperature, and other papers' can differ from it by 1 or 2%.", "These energies are for 0 K, without zero-point motion, and without spin–orbit coupling unless their method names it.", "The starting structure is a measured one from the Crystallography Open Database, with 60 atoms in the primitive cell.", "Our PAW files hold the 4f electrons of Dy in the core, as those of a trivalent ion, so its 4f moments and levels are left out unless a method treats that shell by name.", "A method without structure_from relaxed the crystal itself. Its time sums all of its runs on this crystal, with any search of magnetic orders. A method with structure_from starts from that ground state, whose runs its time leaves out, and so does one with relaxed_again_from, which then relaxes the crystal by its own method. Runs on elements and free atoms, which many crystals share, are mostly left out too. Machines differ, so like runs' times can differ severalfold. K-points are counted before symmetry."], "calculated": {"the local density approximation": [{"method": "LDA", "program": "our DFT code", "notes": ["Its PAW files were made for PBE, and in tests two programs' LDA formation energies typically differed by 0.01 eV per atom, and by 0.02 in oxides."], "values": {"formation energy": -1.65}, "volume_above_measured_percent": -6.1, "vCPU_hours": 3.6, "longest_run": "Our DFT code, LDA relaxation (60 atoms, 8 k-points, 8 steps): 5.5 min on 16 vCPUs (Intel Xeon)"}], "GGAs": [{"method": "BLYP", "program": "our DFT code", "values": {"formation energy": -1.569}, "volume_above_measured_percent": 10.1, "vCPU_hours": 3.9, "longest_run": "Our DFT code, BLYP single point with band energies (60 atoms, 8 k-points, bands at 26 k-points): 5.2 min on 16 vCPUs (AMD EPYC)"}, {"method": "PBE", "program": "VASP 6.6.1", "values": {"formation energy": -1.55}, "volume_above_measured_percent": 2.2}, {"method": "PBE", "program": "our DFT code", "values": {"formation energy": -1.556}, "volume_above_measured_percent": 2.3, "vCPU_hours": 4.0, "longest_run": "Our DFT code, PBE single point (60 atoms, 8 k-points, spin-polarised): 3.5 min on 16 vCPUs (Intel Xeon)"}, {"method": "PBEsol", "program": "our DFT code", "values": {"formation energy": -1.612}, "volume_above_measured_percent": -3.2, "vCPU_hours": 2.5, "longest_run": "Our DFT code, PBEsol single point with band energies (60 atoms, 8 k-points, bands at 47 k-points): 4.0 min on 16 vCPUs (AMD EPYC)"}, {"method": "PBEsol", "program": "VASP 6.6.1", "values": {"formation energy": -1.607}, "volume_above_measured_percent": -3.2}, {"method": "revPBE", "program": "our DFT code", "values": {"formation energy": -1.483}, "volume_above_measured_percent": 5.3, "vCPU_hours": 5.5, "longest_run": "Our DFT code, revPBE single point with band energies (60 atoms, 8 k-points, bands at 27 k-points): 8.0 min on 16 vCPUs (Intel Xeon)"}, {"method": "RPBE", "program": "our DFT code", "values": {"formation energy": -1.472}, "volume_above_measured_percent": 6.5, "vCPU_hours": 3.9, "longest_run": "Our DFT code, RPBE single point with band energies (60 atoms, 8 k-points, bands at 27 k-points): 4.3 min on 16 vCPUs (Intel Xeon)"}], "GGAs with dispersion forces": [{"method": "BEEF-vdW", "program": "VASP 6.6.1", "values": {"formation energy": -1.587}, "volume_above_measured_percent": 3.4}, {"method": "optB86b-vdW", "program": "VASP 6.6.1", "values": {"formation energy": -1.667}, "volume_above_measured_percent": -1.1}, {"method": "optB88-vdW", "program": "VASP 6.6.1", "values": {"formation energy": -1.695}, "volume_above_measured_percent": 1.0}, {"method": "PBE+D3", "program": "our DFT code", "values": {"formation energy": -1.657}, "volume_above_measured_percent": -2.5, "vCPU_hours": 4.9, "longest_run": "Our DFT code, PBE+D3 single point with band energies (60 atoms, 8 k-points, bands at 47 k-points): 8.5 min on 16 vCPUs (Intel Xeon)"}, {"method": "rev-vdW-DF2", "program": "VASP 6.6.1", "values": {"formation energy": -1.66}, "volume_above_measured_percent": -0.8}, {"method": "revPBE+D3", "program": "our DFT code", "values": {"formation energy": -1.707}, "volume_above_measured_percent": -4.3, "vCPU_hours": 4.6, "longest_run": "Our DFT code, revPBE+D3 single point with band energies (60 atoms, 8 k-points, bands at 53 k-points): 6.0 min on 16 vCPUs (AMD EPYC)"}, {"method": "rVV10", "program": "VASP 6.6.1", "values": {"formation energy": -1.63}, "volume_above_measured_percent": 3.3}, {"method": "vdW-DF-cx", "program": "VASP 6.6.1", "values": {"formation energy": -1.665}, "volume_above_measured_percent": -2.6}, {"method": "vdW-DF2", "program": "VASP 6.6.1", "values": {"formation energy": -1.674}, "volume_above_measured_percent": 10.3}, {"method": "vdW-DF3-opt2", "program": "VASP 6.6.1", "values": {"formation energy": -1.667}, "volume_above_measured_percent": -1.4}], "meta-GGAs": [{"method": "LAK", "program": "VASP 6.6.1", "values": {"formation energy": -1.775}, "volume_above_measured_percent": 5.2}, {"method": "MS2", "program": "VASP 6.6.1", "values": {"formation energy": -1.669}, "volume_above_measured_percent": -0.7}, {"method": "r²SCAN", "program": "our DFT code", "values": {}, "volume_above_measured_percent": 1.0}, {"method": "r²SCAN", "program": "VASP 6.6.1", "values": {}, "volume_above_measured_percent": 1.0}, {"method": "r²SCAN+D3", "program": "our DFT code", "values": {"formation energy": -1.841}, "volume_above_measured_percent": -1.1, "vCPU_hours": 2.7, "longest_run": "Our DFT code, r²SCAN+D3 single point with band energies (60 atoms, 8 k-points, bands at 47 k-points): 2.9 min on 16 vCPUs (Intel Xeon)"}, {"method": "r²SCAN+D4", "program": "our DFT code", "values": {"formation energy": -1.833}, "volume_above_measured_percent": -0.5, "vCPU_hours": 1.8, "longest_run": "Our DFT code, r²SCAN+D4 single point with band energies (60 atoms, 8 k-points, bands at 37 k-points): 3.6 min on 16 vCPUs (Intel Xeon)"}, {"method": "r²SCAN+rVV10", "program": "our DFT code", "values": {}, "volume_above_measured_percent": -0.8, "notes_on_the_results": {"notes": ["Spin–orbit coupling: no result, so neither the bands nor the formation energy is corrected for it."]}}, {"method": "SCAN", "program": "VASP 6.6.1", "values": {"formation energy": -1.771}, "volume_above_measured_percent": -0.1}, {"method": "r²SCAN, corrected for spin–orbit coupling", "program": "our DFT code", "structure_from": "r²SCAN", "spin_orbit_shift_from": {}, "values": {}}], "hybrid functionals": [{"method": "HSE06", "program": "our DFT code", "values": {"formation energy": -1.73}, "volume_above_measured_percent": 0.6}, {"method": "HSE06+D3", "program": "our DFT code", "values": {"formation energy": -1.844}, "volume_above_measured_percent": -4.9, "vCPU_hours": 23, "longest_run": "Our DFT code, HSE06+D3 relaxation (60 atoms, 4 k-points, 8 steps): 26 min on 32 vCPUs (AMD EPYC)"}, {"method": "HSEsol", "program": "our DFT code", "values": {"formation energy": -1.781}, "volume_above_measured_percent": -2.8, "vCPU_hours": 20, "longest_run": "Our DFT code, HSEsol relaxation (60 atoms, 4 k-points, 8 steps): 29 min on 32 vCPUs (AMD EPYC)"}, {"method": "PBE0", "program": "our DFT code", "values": {}, "volume_above_measured_percent": 0.6, "vCPU_hours": 15, "longest_run": "Our DFT code, PBE0 relaxation (60 atoms, 4 k-points, 6 steps): 18 min on 32 vCPUs (AMD EPYC)"}, {"method": "r²SCAN0", "program": "our DFT code", "values": {"formation energy": -1.887}, "volume_above_measured_percent": 0.2, "vCPU_hours": 17, "longest_run": "Our DFT code, r²SCAN0 relaxation (60 atoms, 4 k-points, 6 steps): 20 min on 32 vCPUs (AMD EPYC)"}, {"method": "r²SCANh", "program": "our DFT code", "values": {"formation energy": -1.838}, "volume_above_measured_percent": 0.6, "vCPU_hours": 45, "longest_run": "Our DFT code, r²SCANh relaxation (60 atoms, 4 k-points, 6 steps): 51 min on 32 vCPUs (Intel Xeon)"}, {"method": "HSE06, corrected for spin–orbit coupling", "program": "our DFT code", "structure_from": "HSE06", "spin_orbit_shift_from": {"formation energy": "r²SCAN+SOC in VASP"}, "values": {"formation energy": -1.723}}]}, "without_a_value": [{"methods": ["B3LYP in our DFT code"], "why": "It ran, and gave no value of this that we count. Its report says: Elemental Sb couldn't be calculated in B3LYP, so there is no formation energy."}, {"methods": ["HSE06 in VASP"], "why": "Our set-up doesn't run it."}, {"methods": ["AM05 in VASP"], "why": "It ran, and gave no value of this that we count. Its report says: Elemental S couldn't be calculated in AM05, so there is no formation energy."}, {"methods": ["r²SCAN in ABINIT"], "why": "Our set-up doesn't run it."}, {"methods": ["r²SCAN-L in VASP"], "why": "Our set-up doesn't run it."}, {"methods": ["OFR2 in VASP"], "why": "Our set-up doesn't run it."}], "notes_on_the_results": {"notes_on_several_methods": [{"methods": ["r²SCAN", "r²SCAN+rVV10", "r²SCAN, corrected for spin–orbit coupling"]}]}}